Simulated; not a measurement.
{"title": "The resistivity that dilute B adds to Ni2Si", "method": "Plane-wave PAW DFT in our DFT code, at 570 eV with a Fermi–Dirac smearing of 0.1 eV. In a small cell of 72 sites, r²SCAN relaxed each defect from one or more shaken starts with no symmetry, and the lowest end was searched for lower electronic and magnetic states in each functional but LAK, which is run without spin, and only where r²SCAN finds no moment. A moment that gains under 0.01 eV is dropped. That form, and up to two within 0.2 eV of it, were then relaxed with their symmetry held in a large cell of 192 sites at the crystal's own lattice, which chose between them. The resistivity is that of a lone defect in the infinite metal, to all orders in the large cell's self-consistent potential (on 3×3×3 k-points), and is averaged over its equivalent sites and orientations. One at.% is one defect for each 100 of the crystal's atoms. PBEsol, RPBE and LAK take the same structure, scaled to their own volume of the crystal. It's the cold, dilute limit, with no phonons, clusters or Kondo effect, and with no spin–orbit coupling unless that is named.", "our tests": "In our r²SCAN tests on about ten symmetric defects in six good metals, a denser mesh or a smearing of 0.04 eV changed the resistivity by at most 2%, and a cell of half the size by at most 4% (or 5% for one very weak scatterer). On 28 impurities' places, about twice as many fresh starts of the same kinds found nothing lower by more than about 0.01 eV, but other kinds of start often did. The functionals' spread is no bound on the error. Every guest between the sites also had a separate search, which began with it in a host atom's place. That found a lower form for about one in twelve, all in compounds, and their records give that form or tell of it. About half of all the guests between the sites also had a wider search in VASP, which led to a form lower than ours for about 4% of them, so some of the rest probably have one too. Where H, B, C, N, O, F, P, S, Cl or Ar stands for a host atom, it was also searched from farther off that site. That found a lower form or pair at about one site in five, as their records say. Other guests had that search only in a few roomy hosts. About 600 of the searched sites also had a wider search in VASP, which led to a still lower form or pair at about 4% of them, so some of the rest probably have one too.", "lab check": "This method passed its lab check on elemental metals. The main method differed from the measured residual resistivities of 67 solutes and vacancies, in 12 elemental metals, by 30% on average, where our limit for passing is 35%. The 6 vacancies were off by a factor of 1.6 on average (5 too high), and the 12 solutes in cobalt by a factor of 1.6 on average (11 too low). The worst was a magnetic solute, too low by a factor of 4.9 in r²SCAN, but within a quarter in three other functionals. The main method differed from 6 less certain values, among them Ru's only two, by a factor of 2.3 on average. We found no measurement for Rh, Ir or a compound.", "host": {"formula": "Ni2Si", "structure": "δ phase", "space group": "Pnma (62)", "a, b and c in r²SCAN, Å": [4.929, 3.699, 7.012]}, "defects": [{"defect": "B between the sites", "the added resistivity in the dilute limit, in µΩ·cm per at.%, as a mean over directions": {"r²SCAN": 27.7, "PBEsol": 27.6, "RPBE": 27.7, "LAK": 28.8}, "the methods' range, as % of their mean": 4, "that resistivity along each axis, in r²SCAN": {"a": 26.8, "b": 24.2, "c": 32.3}, "that resistivity from the small cell, in r²SCAN": {"relaxed": 29.5}, "the relaxed defect, in r²SCAN": {"nearest atoms' distances from it, Å (and those of their sites in the perfect crystal)": ["1 Ni at 1.87 (1.43)", "1 Ni at 1.91 (1.64)", "1 Ni at 1.94 (1.81)", "1 Ni at 1.98 (1.95)", "1 Si at 2.04 (1.93)", "1 Ni at 2.12 (2.23)", "1 Si at 2.30 (2.42)"], "largest move of a host atom, Å": 0.5, "swelling of the crystal at a fixed number of sites, Å³, from the stress": 9.9, "Bader charge, e": -0.67, "host atoms' median Bader charges, e": {"Si": 0.56}}, "search": {"starts": 7, "of which ended in this form": 4, "next lowest ends, in r²SCAN": [{"eV higher, in the large cell": 0.09, "nearest atoms": {"Ni": 6, "Si": 3}, "shortest distance, Å": 1.88}, {"eV higher, in the small cell": 0.32, "nearest atoms": {"Ni": 5, "Si": 2}, "shortest distance, Å": 1.89}]}}, {"defect": "B on the Si site", "the added resistivity in the dilute limit, in µΩ·cm per at.%, as a mean over directions": {"r²SCAN": 5.57, "PBEsol": 5.42, "RPBE": 5.39, "LAK": 5.85}, "the methods' range, as % of their mean": 8, "that resistivity along each axis, in r²SCAN": {"a": 5.04, "b": 5.95, "c": 5.71}, "that resistivity from the small cell, in r²SCAN": {"relaxed": 5.16, "with the host's atoms left on their sites": 1.69}, "the relaxed defect, in r²SCAN": {"nearest atoms' distances from it, Å (and those of their sites in the perfect crystal)": ["1 Ni at 2.06 (2.18)", "1 Ni at 2.16 (2.28)", "2 Ni at 2.17 (2.28)", "2 Ni at 2.19 (2.39)", "1 Ni at 2.41 (2.47)", "2 Ni at 2.48 (2.47)"], "largest move of a host atom, Å": 0.21, "distance from the site's middle, Å": 0.14, "swelling of the crystal at a fixed number of sites, Å³, from the stress": -5.5, "Bader charge, e": -0.19, "host atoms' median Bader charges, e": {"Si": 0.55}}, "search": {"starts": 7, "of which ended in this form": 7}}, {"defect": "B bound to a vacancy on the Ni site 4c (number 1)", "the added resistivity in the dilute limit, in µΩ·cm per at.%, as a mean over directions": {"r²SCAN": 21.3, "PBEsol": 21.3, "RPBE": 21.4, "LAK": 21.9}, "the methods' range, as % of their mean": 3, "that resistivity along each axis, in r²SCAN": {"a": 22.6, "b": 16.7, "c": 24.4}, "that resistivity from the small cell, in r²SCAN": {"relaxed": 20.6, "with the host's atoms left on their sites": 20.3}, "the relaxed defect, in r²SCAN": {"nearest atoms' distances from it, Å (and those of their sites in the perfect crystal)": ["1 Ni at 1.93 (1.90)", "1 Ni at 1.93 (1.93)", "2 Ni at 2.01 (2.01)", "1 Si at 2.20 (2.13)"], "largest move of a host atom, Å": 0.11, "distance from the site's middle, Å": 1.17, "swelling of the crystal at a fixed number of sites, Å³, from the stress": 1.0, "Bader charge, e": -0.3, "host atoms' median Bader charges, e": {"Si": 0.56}}, "search": {"starts": 7, "of which ended in this form": 4, "next lowest ends, in r²SCAN": [{"eV higher, in the large cell": 0.1, "nearest atoms": {"Ni": 5, "Si": 2}, "shortest distance, Å": 2.06}]}}, {"defect": "B bound to a vacancy on the Ni site 4c (number 2)", "the added resistivity in the dilute limit, in µΩ·cm per at.%, as a mean over directions": {"r²SCAN": 29.3, "PBEsol": 29.4, "RPBE": 29.8, "LAK": 30.2}, "the methods' range, as % of their mean": 3, "that resistivity along each axis, in r²SCAN": {"a": 25.6, "b": 28.3, "c": 34.1}, "that resistivity from the small cell, in r²SCAN": {"relaxed": 31.2, "with the host's atoms left on their sites": 24.3}, "the relaxed defect, in r²SCAN": {"nearest atoms' distances from it, Å (and those of their sites in the perfect crystal)": ["1 Si at 2.02 (1.87)", "1 Ni at 2.04 (1.93)", "1 Ni at 2.04 (2.11)", "1 Ni at 2.06 (1.98)", "1 Si at 2.09 (2.22)", "1 Ni at 2.19 (2.81)", "1 Si at 2.19 (2.36)"], "largest move of a host atom, Å": 0.66, "distance from the site's middle, Å": 0.96, "swelling of the crystal at a fixed number of sites, Å³, from the stress": 0.6, "Bader charge, e": -1.19, "host atoms' median Bader charges, e": {"Si": 0.56}}, "search": {"starts": 6, "of which ended in this form": 3, "next lowest ends, in r²SCAN": [{"eV higher, in the large cell": 0.01, "nearest atoms": {"Ni": 4, "Si": 4}, "shortest distance, Å": 2.09}, {"eV higher, in the small cell": 0.21, "nearest atoms": {"Ni": 4, "Si": 3}, "shortest distance, Å": 1.93}]}, "doubts": ["Some of these results are doubtful; see the notes after them."], "notes_on_the_results": {"doubts": ["A host atom has moved 0.66 Å from its site, so the name says only how the defect began, and the method is less reliable for it.", "Another form lies within 0.04 eV, and may be the real one."]}}], "where it sits": {"about": "Each place's energy over the lowest one's, in eV, with any host atom that it replaces returned to the crystal. Vibrations are left out, and this doesn't say how much dissolves. The energies depend on the host's chemical potentials, and are given at the two outer bounds, where one of its own point defects costs nothing. A compound that forms a second phase first can stop an eV or more short of either. A functional is left out if those defects lack it, or if in it they would form by themselves. A place that is lowest at both bounds is lowest at any composition, and otherwise these don't settle it.", "at the bound that is rich in Ni": {"between the sites": {"r²SCAN": 2.51, "PBEsol": 2.46, "RPBE": 2.17}, "on the Si site": {"r²SCAN": 0.0, "PBEsol": 0.0, "RPBE": 0.0}, "bound to a vacancy on the Ni site 4c (number 1)": {"r²SCAN": 3.02, "PBEsol": 2.97, "RPBE": 2.75}, "bound to a vacancy on the Ni site 4c (number 2)": {"r²SCAN": 2.99, "PBEsol": 2.96, "RPBE": 2.67}}, "at the bound that is rich in Si": {"between the sites": {"r²SCAN": 0.64, "PBEsol": 0.59, "RPBE": 0.53}, "on the Si site": {"r²SCAN": 0.37, "PBEsol": 0.31, "RPBE": 0.4}, "bound to a vacancy on the Ni site 4c (number 1)": {"r²SCAN": 0.04, "PBEsol": 0.01, "RPBE": 0.08}, "bound to a vacancy on the Ni site 4c (number 2)": {"r²SCAN": 0.0, "PBEsol": 0.0, "RPBE": 0.0}}, "halfway between those": {"between the sites": {"r²SCAN": 1.39, "PBEsol": 1.37, "RPBE": 1.15}, "on the Si site": {"r²SCAN": 0.0, "PBEsol": 0.0, "RPBE": 0.0}, "bound to a vacancy on the Ni site 4c (number 1)": {"r²SCAN": 1.35, "PBEsol": 1.34, "RPBE": 1.21}, "bound to a vacancy on the Ni site 4c (number 2)": {"r²SCAN": 1.31, "PBEsol": 1.33, "RPBE": 1.13}}}, "series": ["The resistivity of B between the sites in conductors for wiring", "The resistivity of foreign atoms between the sites of Ni2Si", "The resistivity of B in place of an atom in conductors for wiring", "The resistivity of foreign atoms on the Si site of Ni2Si", "The resistivity of foreign atoms on the Ni site 4c (number 1) of Ni2Si", "The resistivity of foreign atoms on the Ni site 4c (number 2) of Ni2Si"], "structures, in r²SCAN": {"crystal": {"primitive vectors, Å": [[0.0, -3.699, 0.0], [-4.9287, 0.0, 0.0], [0.0, 0.0, -7.0117]], "atoms, Å": ["Si -1.0332 -2.7742 -6.2098", "Si -3.8955 -0.9247 -0.8019", "Si -3.4975 -2.7742 -4.3077", "Si -1.4312 -0.9247 -2.7039", "Ni -0.2097 -2.7742 -1.4455", "Ni -4.719 -0.9247 -5.5661", "Ni -2.6741 -2.7742 -2.0603", "Ni -2.2546 -0.9247 -4.9514", "Ni -0.8422 -2.7742 -3.9257", "Ni -4.0865 -0.9247 -3.086", "Ni -3.3066 -2.7742 -6.5918", "Ni -1.6221 -0.9247 -0.4198"], "supercell, in primitive vectors": [[0, 0, 2], [2, 2, 1], [-2, 2, -1]]}, "B between the sites": {"place in the crystal, Å": [-0.437, -0.614, -4.324], "nearest atoms, from there": ["B 0 0 0", "Ni 0.751 -0.661 -1.58", "Ni -0.667 1.737 0.438", "Ni 1.427 -0.401 1.248", "Ni -1.84 -0.28 -0.674", "Si -1.069 -0.263 1.723", "Ni -0.345 -2.066 0.345", "Si 1.721 1.529 0.017", "Si -0.494 1.442 -1.878", "Si 1.978 -2.223 -0.051", "Si -0.771 -2.249 -1.939", "Ni 3.112 -0.277 -0.639", "Ni 0.203 1.555 2.887", "Ni 2.017 1.487 -2.262", "Ni -1.263 -0.333 -3.136", "Si -3.077 1.583 0.022", "Ni 0.226 -2.156 2.859", "Ni -2.276 1.601 2.32", "Ni 0.615 3.361 -1.225", "Si -3.07 -2.147 0.014", "Ni 2.671 1.55 2.236", "Ni 1.241 3.402 1.243", "Ni -2.232 -2.156 2.248", "Si 1.431 -0.298 3.543", "Ni -3.632 -0.294 1.24", "Ni -2.832 1.554 -2.249", "Ni 2.289 -2.26 -2.353"]}, "B on the Si site": {"place in the crystal, Å": [-1.033, -2.774, -6.21], "nearest atoms, from there": ["B -0.134 0 0.032", "Ni 1.196 -1.653 0.574", "Ni 1.196 1.653 0.574", "Ni -0.566 -1.745 -1.177", "Ni 0.123 0 2.176", "Ni -0.566 1.745 -1.177", "Ni -2.162 0 -0.344", "Ni 0.832 0 -2.176", "Ni -1.235 -1.861 1.244", "Ni -1.235 1.861 1.244", "Ni 2.79 0 -0.393", "Si 2.443 0 1.88", "Si -2.477 0 1.907", "Si 2.098 -1.823 -1.608", "Si 2.098 1.823 -1.608", "Ni -1.65 0 -2.871", "Si 0.036 -3.642 -0.008", "Si 0.036 3.642 -0.008", "Si -2.829 -1.832 -1.597", "Si -2.829 1.832 -1.597", "Si -0.385 -1.839 -3.475", "Si -0.385 1.839 -3.475", "Si -0.408 -1.832 3.487", "Si -0.408 1.832 3.487", "Ni 1.853 -1.844 3.092", "Ni 1.853 1.844 3.092"]}, "B bound to a vacancy on the Ni site 4c (number 1)": {"place in the crystal, Å": [-0.21, -2.774, -1.446], "nearest atoms, from there": ["B 0.577 0 -1.021", "Si 1.151 -1.795 0.676", "Si 1.151 1.795 0.676", "Si -0.794 0 2.251", "Ni -2.417 0 -0.593", "Ni 2.44 0 -0.519", "Ni -1.377 -1.842 1.04", "Ni -1.377 1.842 1.04", "Si -1.225 -1.869 -1.245", "Si -1.225 1.869 -1.245", "Ni -0.707 0 -2.459", "Ni 1.838 0 1.92", "Ni 1.094 -1.851 -1.625", "Ni 1.094 1.851 -1.625", "Si 1.685 0 -2.926", "Ni 0.41 -1.842 2.898", "Ni 0.41 1.842 2.898", "Ni -3.056 0 1.862", "Ni 0.001 -3.676 -0.005", "Ni 0.001 3.676 -0.005", "Ni 3.471 -1.852 1.032", "Ni 3.471 1.852 1.032", "Si -3.654 -1.845 0.647", "Si -3.654 1.845 0.647", "Si 3.707 -1.859 -1.245", "Si 3.707 1.859 -1.245", "Si -3.269 0 -2.851"]}, "B bound to a vacancy on the Ni site 4c (number 2)": {"place in the crystal, Å": [-0.842, -2.774, -3.926], "nearest atoms, from there": ["B 0.258 -0.907 -0.156", "Ni 0.559 -0.034 1.828", "Si -0.131 0.008 -2.102", "Si 2.106 0.043 -0.333", "Si -0.597 1.829 1.116", "Si -0.745 -1.911 1.287", "Ni -1.372 -1.803 -1", "Ni -1.438 1.883 -1.049", "Ni -1.897 0.042 1.884", "Si -2.706 0.02 -0.39", "Ni 1.05 1.92 -1.641", "Ni 1.75 -1.955 0.807", "Ni 1.742 1.959 0.841", "Ni 1.09 -1.993 -1.672", "Ni 2.412 0.005 -2.626", "Ni -2.408 0.013 -2.635", "Ni 3.064 0.01 1.863", "Ni 0.002 3.708 -0.015", "Ni -0.001 -3.716 0.002", "Ni -3.219 -1.848 0.834", "Ni -3.245 1.866 0.823", "Ni -0.688 1.781 3.453", "Ni -0.746 -1.829 -3.465", "Ni -0.746 1.831 -3.471", "Si 1.789 1.783 3.101", "Si 1.792 -1.799 3.1", "Ni -0.704 -1.783 3.529"]}}, "run_times": ["r²SCAN relaxation of the perfect crystal in our DFT code (12 atoms): 24 s on 8 vCPUs (AMD EPYC).", "r²SCAN relaxations from several starts, without symmetry, in our DFT code, 4 runs (72 to 73 atoms): 2,097 to 4,132 s each on 16 vCPUs (AMD EPYC 9755, Intel Xeon, Intel Xeon 6975P-C).", "r²SCAN relaxation in our DFT code, 7 runs (192 to 193 atoms): 464 to 2,407 s each on 16 vCPUs (AMD EPYC, Intel Xeon, Intel Xeon 6975P-C, Intel Xeon Platinum 8259CL).", "r²SCAN search for lower electronic states in our DFT code, 4 runs (72 to 73 atoms): 459 to 1,802 s each on 16 vCPUs (AMD EPYC, Intel Xeon, Intel Xeon 6975P-C).", "PBEsol stresses of the perfect crystal, for its volume, in our DFT code (12 atoms): 58 s on 8 vCPUs (AMD EPYC).", "PBEsol search for lower electronic states in our DFT code, 4 runs (72 to 73 atoms): 434 to 1,832 s each on 16 vCPUs (AMD EPYC, AMD EPYC 9R45, Intel Xeon, Intel Xeon 6975P-C).", "RPBE stresses of the perfect crystal, for its volume, in our DFT code (12 atoms): 58 s on 8 vCPUs (AMD EPYC).", "RPBE search for lower electronic states in our DFT code, in which at least one calculation stopped for want of memory, 3 runs: 199 to 999 s each on 16 vCPUs (AMD EPYC, Intel Xeon, Intel Xeon 6975P-C).", "RPBE search for lower electronic states in our DFT code, 3 runs (72 to 73 atoms): 22 to 30 s each on one H100.", "r²SCAN residual resistivity in our DFT code, 11 runs (72 to 193 atoms): 307 to 1,322 s each on 16 vCPUs (AMD EPYC, AMD EPYC 9755, Intel Xeon, Intel Xeon 6975P-C).", "PBEsol residual resistivity in our DFT code, 4 runs (192 to 193 atoms): 293 to 723 s each on 16 vCPUs (AMD EPYC, Intel Xeon, Intel Xeon 6975P-C).", "RPBE residual resistivity in our DFT code, 4 runs (192 to 193 atoms): 516 to 1,136 s each on 16 vCPUs (Intel Xeon, Intel Xeon 6975P-C, Intel Xeon Platinum 8259CL).", "LAK stresses of the perfect crystal, for its volume, in our DFT code (12 atoms): 73 s on 8 vCPUs (AMD EPYC).", "LAK residual resistivity in our DFT code, 4 runs (192 to 193 atoms): 546 to 1,193 s each on 16 vCPUs (AMD EPYC 9755, Intel Xeon, Intel Xeon 6975P-C).", "r²SCAN single point on the perfect supercell in our DFT code, 2 runs (72 to 192 atoms): 26 to 31 s each on 16 vCPUs (AMD EPYC).", "PBEsol single point on the perfect supercell in our DFT code (192 atoms): 29 s on 16 vCPUs (AMD EPYC).", "RPBE single point on the perfect supercell in our DFT code (192 atoms): 29 s on 16 vCPUs (AMD EPYC).", "r²SCAN stresses of the perfect crystal, for its volume, in our DFT code (12 atoms): 62 s on 8 vCPUs (AMD EPYC).", "RPBE search for lower electronic states in our DFT code (72 atoms): 434 s on 16 vCPUs (Intel Xeon 6975P-C)."]}